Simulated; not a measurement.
{"property": "adsorption energy", "adsorbate": "SiMe3(NC4H8)", "adsorbate_name": "trimethyl(pyrrolidino)silane", "adsorbate_formula": "C7H17NSi", "surface": "Ru(0001), with a quarter layer of O in hcp hollows (2×2)", "series": ["Adsorption of trimethylsilyl compounds, Me3SiX, on Ru(0001), with a quarter layer of O in hcp hollows (2×2), changing the group X", "Adsorption of SiMe3(NC4H8) on the metals, nitrides and oxides that meet in selective deposition, changing the surface", "Adsorption of SiMe3(NC4H8) on Ru(0001), changing how the surface is ended"], "definition": "The energy of the slab with one adsorbate, less those of the relaxed clean slab and the free adsorbate, so that a negative one means binding. It has no zero-point, thermal or spin–orbit term.", "method": "Plane-wave PAW DFT, with a dipole correction and Gaussian smearing of 0.2 eV, extrapolated to none. r²SCAN+rVV10 relaxed the slabs at a cutoff of 570 eV with a shifted 2×2 mesh, and their energies are single points with a shifted 3×3 mesh. rev-vdW-DF2 and vdW-DF2 each relaxed the lowest structure and its references again, with no search of its own (so a looser form may be lower in it) and with the slab scaled to its own lattice, at 510 eV (570 for vdW-DF2). The free adsorbate is in a box, at Γ with 0.01 eV of smearing, relaxed from a conformer that the learned potential OrbMol chose. The DFT code's cutoffs are the middle of a smooth edge, and its single points have its search for lower electronic states. The slab's runs have no spin.", "slab": "The slab was cut from the bulk crystal, with 4 atomic layers. The lowest 2 are held at the bulk's places. Its cell has 64 Ru and 4 O, and one adsorbate on one side, which is 0.99 per nm².", "search": "The learned potential PET-MAD with D3 and another learned potential proposed poses from 240 starts and 48 further moves. DFT took a few steps in 10 trials, and went on to relax 4. The search was for the whole molecule, and didn't look for its reactions, whose products may lie much lower. Starts were put in contact, so a barrier may lie between the gas and a structure here.", "known_errors": "This sort of face wasn't checked against measurements. On others r²SCAN+rVV10 mostly bound small adsorbates too strongly, with mean errors of 23% for atoms, radicals and CO on bare metals, 31% for other molecules there and 41% on bare conducting compounds. Against the RPA on its own structures, on Cu, Ru, Mo and TiN, r²SCAN+rVV10 bound molecules more strongly by 0.42 eV on average (44%, in 38 cases), and atoms and radicals by 0.45 eV (12%, in 17). rev-vdW-DF2 did so by 21% and 13%. In 70 random cases, two searches that were at least as thorough as this one differed by over 0.05 eV in five (by up to 1.2 eV, or about 50%), and in a sixth only one of them found a minimum with the molecule whole. So a lower structure is missed in a few per cent or more. In 25 cases, 1.3 to 2 times the area moved the energy by 0.02 eV on average (1%), and 0.19 at most. On ten metallic faces two more held layers moved CO's and O's energies by 0.06 eV on average (2%), and by 0.13 at most.", "notes": ["Relaxed again without the slab, the molecule ended 0.01 eV below its first form in r²SCAN+rVV10, and the energies count from that lower one, which needn't be the lower in the other functionals."], "adsorption_energy_eV": {"r²SCAN+rVV10": -1.44, "rev-vdW-DF2": -1.23, "vdW-DF2": -0.97}, "agreement": "The 3 functionals agree on the sign. They span 0.47 eV, or 33% of r²SCAN+rVV10's value.", "log10_of_the_desorption_rate_per_s": {"about": "Only an estimate, which takes the binding energy for the barrier. Its prefactor of 1e16 per second is assumed, and could be off by two or three powers of ten. Each 0.1 eV of error in the energy is about another, and r²SCAN+rVV10 mostly binds too strongly, so the true rate is probably higher, and may lie outside the range. A reaction may come first.", "150 °C": {"r²SCAN+rVV10": -1, "range_over_the_functionals": [-1, 4]}, "300 °C": {"r²SCAN+rVV10": 3, "range_over_the_functionals": [3, 7]}}, "in_r²SCAN+rVV10": {"geometry": {"about": "A bond here is a distance within 0.4 Å of the sum of two covalent radii, or 0.3 Å with H.", "binding": "1 of its H is bonded to 1 Ru of the surface.", "bonds_to_the_surface": {"adsorbate H (which had bonds to 1 C) to surface Ru": {"ang": [1.94], "bond_index_ICOBI": [0.12]}}, "height_of_its_lowest_C_over_the_outermost_O_ang": 1.87, "its_most_changed_bonds_free_and_adsorbed_ang": {"C–H": [[1.103, 1.196], [1.093, 1.104], [1.093, 1.089], [1.093, 1.096]], "C–N": [[1.464, 1.408], [1.47, 1.476]], "Si–N": [[1.724, 1.753]]}, "largest_move_in_the_slab_but_for_H_ang": {"Ru": 0.03}, "shortest_distance_to_its_periodic_images_ang": 3.82}, "parts_of_the_energy_eV": {"straining_the_slab": 0.02, "straining_the_adsorbate": 0.24, "between_its_periodic_images_without_the_slab": -0.02, "joining_the_two_in_those_shapes": -1.68}, "rVV10's_term_within_the_whole_eV": -0.79, "bader_charges_e": {"net_on_the_adsorbate's_atoms": 0.18, "at_its_closest_bonds_before_and_after": {"adsorbate H (which had bonds to 1 C)": [-0.04, -0.1], "surface Ru": [-0.01, 0.0]}}, "dipole_of_the_free_adsorbate_debye": 0.62, "work_function_clean_and_covered_eV": [5.29, 4.08], "d_band_centre_of_the_clean_site_from_the_fermi_level_eV": {"Ru": -1.64}, "other_relaxed_structures": [{"binding": "1 of its H is bonded to 1 Ru of the surface.", "closest_bonds": ["adsorbate H (which had bonds to 1 C) to surface Ru, 2.03 Å"], "energy_from_the_same_zero_eV": -1.38}], "structure": {"about": "In Å, from the slab's nearest atom, with z along the outward normal.", "cell_ang": [[10.788, 0.0, 0.0], [-5.394, 9.343, 0.0], [0.0, 0.0, 31.0]], "adsorbate": ["Si -2.05 2.29 4.13", "C -3.49 1.16 3.82", "H -3.47 0.28 4.47", "H -4.43 1.70 4.01", "H -3.53 0.81 2.78", "C -1.91 2.70 5.95", "H -1.68 1.81 6.55", "H -1.14 3.45 6.15", "H -2.86 3.11 6.31", "C -2.27 3.93 3.23", "H -3.06 4.52 3.71", "H -1.36 4.52 3.20", "H -2.59 3.74 2.19", "C 0.81 -0.43 3.68", "C 1.72 0.80 3.79", "C 0.75 1.96 4.08", "N -0.58 1.45 3.68", "C -0.44 0.19 3.07", "H 1.24 -1.22 3.07", "H 0.56 -0.83 4.66", "H 2.49 0.70 4.56", "H 2.23 0.97 2.84", "H 0.73 2.21 5.14", "H 1.01 2.86 3.51", "H -0.21 0.29 1.90", "H -1.35 -0.42 3.09"], "nearest_atoms_of_the_slab": ["Ru 0.00 0.00 0.00", "Ru -2.68 4.66 -0.01", "O 2.72 -1.58 1.21", "O 0.02 3.10 1.19", "O -2.68 -1.57 1.21", "Ru -1.41 2.28 0.05", "Ru -3.96 2.27 0.06", "Ru -2.69 0.08 0.05", "Ru 2.72 0.07 0.07", "O -5.37 3.10 1.21", "Ru 1.45 2.28 0.06", "Ru 1.29 -2.39 0.07", "Ru -1.25 -2.40 0.07", "Ru 0.02 4.75 0.06", "Ru -5.38 -0.01 -0.03", "Ru 3.98 2.28 0.07", "Ru -5.38 4.75 0.07"]}}, "as_the_other_functionals_relaxed_it": {"rev-vdW-DF2": {"lattice_longer_by_percent": 0.5, "bond_from_its_H_to_Ru_ang": 1.94}, "vdW-DF2": {"lattice_longer_by_percent": 3.6, "binding": "Its H is near enough to the surface's Ru for a long or partial bond.", "distance_from_its_H_to_Ru_ang": 2.13}}, "orbital_levels_from_the_vacuum_eV": {"about": "An empty level within 1.2 eV of the vacuum is left out.", "r²SCAN+rVV10": {"free_adsorbate": {"highest_filled": -4.74}}}, "runs_below": "They are those on the slab with its adsorbate, and any that ran out of memory. The references' had like inputs, and are left out with their warnings. The first steps were stopped after six on purpose, which the DFT code can call a failure.", "run_times": ["run in the DFT code that needed more memory, 3 runs: 47 to 562 s each on 8 vCPUs (AMD EPYC).", "relaxations with a learned potential, and not DFT (94 atoms): 49 s on one shared H100.", "search for poses with the learned potential PET-MAD-S 1.6.0 and D3 (94 atoms): 1,451 s on 16 vCPUs (AMD EPYC).", "r²SCAN+rVV10 first steps from several poses in the DFT code, 3 runs (94 atoms): 698 to 1,396 s each on 8 vCPUs (AMD EPYC).", "r²SCAN+rVV10 relaxation, 4 runs (94 atoms): 102 to 894 s each on 8 vCPUs (AMD EPYC).", "r²SCAN+rVV10 single point (94 atoms): 388 s on 16 vCPUs (AMD EPYC).", "r²SCAN+rVV10 single point, 2 runs (94 atoms): 462 to 487 s each on 8 vCPUs (AMD EPYC).", "rev-vdW-DF2 relaxation (94 atoms): 701 s on 8 vCPUs (AMD EPYC).", "rev-vdW-DF2 single point (94 atoms): 157 s on 8 vCPUs (AMD EPYC).", "vdW-DF2 relaxation (94 atoms): 887 s on 8 vCPUs (AMD EPYC).", "vdW-DF2 single point (94 atoms): 67 s on 16 vCPUs (AMD EPYC)."]}